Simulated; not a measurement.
{"formula": "BaGdCo2O5", "space_group": "P4/mmm", "property": "Bader charges", "method": {"name": "r²SCAN+U (U = 2.3 eV on Co), with Bader's analysis of the density", "program": "our DFT code", "known_error": "In our tests on over 100 crystals, our DFT code's and VASP's mean charges of an element differed by 0.01 e in the median, and by about 0.3 e at most, in perchlorates, where our DFT code's match a calculation with all the electrons."}, "notes": ["Sites are numbered by element in the order of the structure's list, and are given only where an element's atoms differ by 0.05 e or more.", "A Bader charge is not an oxidation state: in a salt it's usually smaller, and in an alloy it also counts how the atoms share the space.", "Our own script averages the atoms' charges, and gives any maximum of the density on a bond between two like atoms of a non-metal or metalloid to those atoms.", "Electrons between the atoms, as in an electride, count as an atom's unless the density has a maximum there.", "The remaining notes are on the crystal's structure and ground state.", "r²SCAN+U can choose the wrong magnetic order, or give one to a crystal that really has none."], "caution": "The crystal's structure or ground state is in some doubt; see the notes after the results.", "structure": {"cell": {"a": 3.896, "c": 7.576}, "sites": [["Ba", "1a", 0, 0, 0], ["Gd", "1b", 0, 0, 0.5], ["Co", "2h", 0.5, 0.5, 0.2599], ["O", "1c", 0.5, 0.5, 0], ["O", "4i", 0, 0.5, 0.3097]], "relaxed_in": "r²SCAN+U (U = 2.3 eV on Co)", "starting_structure": "a calculated one from the Materials Project"}, "values": {"mean_charges_e": {"Ba": 1.57, "Gd": 2.16, "Co": 1.38, "O": -1.3}, "charges_of_unlike_sites_e": {"O1": -1.35, "O2": -1.29}, "mean_basin_volumes_Å3": {"Ba": 21.6, "Gd": 13.7, "Co": 9.3, "O": 12.2}}, "ground_state": {"method": "r²SCAN+U", "program": "our DFT code", "energy_above_hull_meV_per_atom": 27, "magnetic_order": "ferrimagnetic", "kind_of_order_is_decided_in_this_method": false}, "notes_on_the_results": {"notes": ["The remaining notes are on the crystal's structure and ground state.", "The magnetic order is undecided, since the lowest states are too close to rank with confidence.", "The magnetic order is in doubt, since the runs that ranked the orders may have filled the orbitals differently.", "The crystal comes out as a metal with its U, which suits insulators: a U favours moments, and an order of charges or orbitals that would open a gap can be missed."]}, "run_times": {"this_property": ["Our DFT code, r²SCAN+U single point with Bader charges (9 atoms, 784 k-points, spin-polarised): 65 s on 16 vCPUs (AMD EPYC)."]}}